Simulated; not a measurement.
{"formula": "Na2Cu2USe4", "space_group": "C2/m", "property": "magnetic ground state among collinear orders", "method": {"name": "r²SCAN", "program": "dft", "known_error": "On compounds of Ce, Yb and the actinides in our tests, it told rightly whether a magnet has a net moment or is an antiferromagnet in 29 of 41, and gave moments to 30 of 43 that have no magnetic order. Its competing phases and elements may have used any of our builds. Put on one zero, their energies agreed within 0.13 meV per atom in nine of ten, but about one magnetic run in fifty ended in another state."}, "notes": ["The moments are spins alone, and a site's is that within a sphere whose radius is about 0.4 of its atom's shortest bond.", "A label such as Se1 counts that element's sites, in the structure's order.", "A partly filled 5f shell has several states in r²SCAN, and a calculation can end in one that is up to 0.1 eV per atom above the lowest, with another gap and another ranking of the magnetic orders.", "The moments on uranium are the spins alone, without the orbital moment, which opposes the spin and is usually as large or larger. The real moments on uranium, and their order, may be quite different, or they may vanish.", "r²SCAN puts the filled 5f levels of uranium too high and the empty ones too low, so the real gap may be much wider than r²SCAN's."], "caution": "Some of these results are doubtful; see the notes after them.", "structure": {"cell": {"a": 14.559, "b": 4.025, "c": 7.553, "beta": 113.47}, "sites": [["Na", "4i", 0.1326, 0, 0.5678], ["Cu", "4i", 0.3138, 0, 0.0059], ["U", "2a", 0, 0, 0], ["Se", "4i", 0.2106, 0, 0.2045], ["Se", "4i", 0.4845, 0, 0.2539]], "relaxed_in": "r²SCAN", "starting_structure": "a calculated one, made by putting other elements into a structure from the Materials Project or the Crystallography Open Database and relaxing it with the learned potential PET-OMat"}, "values": {"magnetic_order": "antiferromagnetic", "kind_of_order_is_decided_in_this_method": true, "net_moment_μB_per_formula_unit": 0.0, "site_moments_μB": {"U": [2.04, -2.04], "Se1": [0.03, -0.03], "Se2": [0.03, -0.03]}, "list_of_orders": [{"order": "the ground state's order (spins opposed in none of the U–U pairs at 4.02 Å and all at 7.55 Å)", "energy_meV_per_magnetic_atom": -2.7}, {"order": "spins opposed in none of the U–U pairs at 4.02 Å and 2/3 at 7.55 Å", "energy_meV_per_magnetic_atom": -2.4}, {"order": "spins opposed in none of the U–U pairs at 4.02 Å and 1/3 at 7.55 Å", "energy_meV_per_magnetic_atom": -0.8}, {"order": "parallel spins", "energy_meV_per_magnetic_atom": 0}, {"order": "spins opposed in all of the U–U pairs at 4.02 Å and 2/3 at 7.55 Å", "energy_meV_per_magnetic_atom": 16.4}]}, "ground_state": {"method": "r²SCAN", "program": "dft", "energy_above_hull_meV_per_atom": 3}, "notes_on_the_results": {"notes": ["By their coarse meshes of k-points, the list's energies can be several meV off.", "Spins are parallel out to 4.02 Å, and opposed in all of the U–U pairs at 7.55 Å and in none at 8.05 Å.", "This is the lowest state found from eight collinear starts. The list's distances and energies, per U, are from rougher runs with fewer k-points, on the structure relaxed from parallel spins. With the full k-points, and relaxed only where that promised a gain, this state lies 2.8 meV per U below parallel spins. Relaxing this order promised next to no gain, so its structure is the one to which the parallel start relaxed. The list leaves out further states, from +7.0 up.", "Its bands and formation energy have no values with spin–orbit coupling, since the further runs for that didn't find the crystal's gap again, even without the coupling.", "The sizes of their spin moments in μB with the coupling, and in brackets without it, are: U 1.89 (2.05)."]}}